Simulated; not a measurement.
{"formula": "ScAl7N8", "space_group": "Cm", "property": "spontaneous polarisation and its reversal", "method": {"name": "r²SCAN, by the Berry phase along a path from a relaxed non-polar structure, at 0 K", "program": "The DFT code, with our own scripts for that structure, the path, the branch and the barrier", "known_error": "In our tests on 22 ferroelectric phases, the polarisation at 0 K was typically 28% from the one measured at finite temperature and usually too high, by half or more in all five with barriers under 5 meV per atom. At worst it was 6.6 times the measured one in SrBi₂Ta₂O₉ and 3.5 times in Sn₂P₂S₆, or 1.9 and 2.3 times other published values, which we took up only after seeing those misses. No measurement tests the barrier or the field."}, "notes": ["The polarisation is the change from the reference, a non-polar structure halfway to the reversed crystal, on the one branch that the Berry phase follows over 7 points of a path from there to the crystal, which are interpolated and not relaxed. It is the charge that this route carries, and one that moves other atoms, or turns whole molecules, can give another size or the opposite sign.", "A reference has to be non-polar with this model's order of the atoms, which can rule out the usual route, so the disordered alloy's barrier may be far lower. Two orders of one nitride alloy gave us 169 and 404 meV per atom.", "The reference was relaxed with its symmetry held, and is given with its own axes, origin and order of sites.", "The ideal field comes from the path's steepest slope of the energy against the polarisation, with the whole crystal turning over at once. Real crystals switch at far lower fields, by moving the walls between domains, if they don't break down first.", "Of three far references that were found, DFT was given only the one that a learned potential, PET-OMat, chose after relaxing each itself. No value here is the potential's.", "The remaining notes are on the crystal's structure and ground state.", "The gap in r²SCAN is typically 20 to 30% too narrow, by our tests."], "caution": "Some of these results are doubtful; see the notes after them.", "structure": {"cell": {"a": 10.037, "b": 6.321, "c": 7.426, "beta": 132.42}, "sites": [["Sc", "2a", 0, 0, 0], ["Al", "2a", 0.0914, 0, 0.6677], ["Al", "2a", 0.5068, 0, 0.0055], ["Al", "2a", 0.5827, 0, 0.6645], ["Al", "4b", 0.2544, 0.253, 0.5017], ["Al", "4b", 0.3413, 0.2476, 0.1728], ["N", "2a", 0.2063, 0, 1.0004], ["N", "2a", 0.2828, 0, 0.6683], ["N", "2a", 0.7004, 0, 0.0034], ["N", "2a", 0.762, 0, 0.6476], ["N", "4b", 0.0329, 0.2643, 0.1804], ["N", "4b", 0.4455, 0.2523, 0.5033]], "relaxed_in": "r²SCAN", "starting_structure": "an ordered model of a disordered alloy, made by putting other elements into a structure from the Materials Project or the Crystallography Open Database and relaxing it with the learned potential PET-OMat"}, "values": {"spontaneous_polarisation_μC_per_cm2": 128, "switching_barrier_upper_bound_meV_per_atom": 289, "polar_well_depth_upper_bound_meV_per_atom": 122, "ideal_switching_field_upper_bound_MV_per_cm": 128, "its_components_along_the_axes_μC_per_cm2": {"a": 128}, "quanta_between_branches_μC_per_cm2": {"a": 92.5}, "shifts_along_the_polarisation_Å": {"Sc": 0.55, "Al1": 0.62, "Al2": 0.59, "Al3": 0.55, "Al4": 0.58, "Al5": 0.59, "N1": 0.0, "N2": 0.03, "N3": 0.14, "N4": -0.07, "N5": -0.03, "N6": -0.02}, "reference_band_gap_eV": 3.4, "reference_energy_above_the_crystal_meV_per_atom": 122, "reference_structure": {"space_group": "Cmmm", "cell": {"a": 5.812, "b": 8.199, "c": 5.818}, "sites": [["Sc", "2a", 0, 0, 0], ["Al", "2b", 0.5, 0, 0], ["Al", "2c", 0.5, 0, 0.5], ["Al", "2d", 0, 0, 0.5], ["Al", "8m", 0.25, 0.25, 0.2545], ["N", "4i", 0, 0.2606, 0], ["N", "4j", 0, 0.2467, 0.5], ["N", "8o", 0.2579, 0, 0.2605]]}}, "ground_state": {"method": "r²SCAN", "program": "dft", "energy_above_hull_meV_per_atom": 84, "magnetic_order": "none"}, "notes_on_the_results": {"notes": ["The shifts of the crystal's sites run from the reference to the crystal, and are measured from the mean of the N atoms. The largest shift in any direction is 0.77 Å, of Al.", "The path has a hump, 48% of the way from the crystal to the reference. It may be far smaller or absent on a better path, and another route could be easier. Without the hump, the barrier would be the reference's own height.", "The path has a gap at every point that was calculated.", "Another reference, in space group Fm-3m, lies 130 meV per atom above the crystal. Its unrelaxed path's barrier is 294 meV per atom. It gives the same polarisation.", "Another reference, in space group P-1, lies 332 meV per atom above the crystal. Its unrelaxed path's barrier is 332 meV per atom. By that route the polarisation would be 58.4 μC/cm² along +a, since other atoms end in other places, and so more or less charge is carried across the crystal.", "The search went on to far references, which take a large shear, or a shift of over 1.2 Å for some atom or 0.56 Å as a root mean square. Their paths' values are printed only for comparison, since a real crystal may well not switch by so long a route.", "A far one, in space group C2/m, lies 415 meV per atom above the crystal. Its unrelaxed path's barrier is 545 meV per atom, and it carries 128 μC/cm²."]}, "run_times": {"this_property": ["r²SCAN relaxation, 7 runs (16 atoms): from 3 s (60 k-points, 2 steps) to 14 s (4×4×4 k-mesh, 13 steps) on 16 vCPUs (AMD EPYC), summing to 53 s.", "r²SCAN relaxation, 2 runs (16 atoms): 6 s (75 k-points, 5 steps) and 7 s (60 k-points, 4 steps) on 4 vCPUs (AMD EPYC).", "r²SCAN single point, 2 runs (16 atoms): 5 s (256 k-points) and 10 s (240 k-points) on 16 vCPUs (AMD EPYC).", "r²SCAN single point (16 atoms, 300 k-points): 8 s on 4 vCPUs (AMD EPYC).", "r²SCAN single point with band energies, 7 runs (16 atoms): from 4 s (75 k-points, bands at 3 k-points) to 9 s (75 k-points, bands at 59 k-points) on 4 vCPUs (AMD EPYC), summing to 43 s.", "r²SCAN single point with band energies, 2 runs (16 atoms): 8 s (63 k-points, bands at 135 k-points) and 10 s (60 k-points, bands at 202 k-points) on 16 vCPUs (AMD EPYC).", "r²SCAN single point with Berry-phase polarisation, 12 runs (16 atoms, 5×5×5 k-mesh): 10 to 29 s each on 4 vCPUs (AMD EPYC), summing to 4.1 min.", "r²SCAN single point with Berry-phase polarisation, 18 runs (16 atoms): from 11 s (5×5×5 k-mesh) to 37 s (7×7×7 k-mesh) on 16 vCPUs, summing to 6.2 min.", "The learned potential PET-OMat, screening of polarisation-switching paths (16 atoms, 3 paths): 27 s on 4 vCPUs (AMD EPYC).", "Together these used 2.4 vCPU-hours."]}}